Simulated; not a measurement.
{"formula": "Sc3Ni2Si4", "space_group": "Pnma", "property": "surface energy and work function", "of": {"face": "(0 0 1)", "terminations": ["Sc, with Si at 0.19 Å and Si at 0.57 Å beneath it as cut", "Sc, with Ni at 0.19 Å beneath it as cut"]}, "method": {"name": "r²SCAN on a slab", "program": "dft", "known_error": "In our r²SCAN tests, work functions were 0.2 eV too low on average and up to 0.7 (37 faces of 16 crystals), and five elements' mean surface energies within 21% of measurement; compounds' are untested."}, "notes": ["The slab has no spin, so any moment that Ni would take up at the face is left out.", "The surface stress is rough: in our test on one face of a metal, it went from 0.8 to 1.9 N/m with the mesh and the thickness.", "The slab's two sides differ, so its energy and stress are their means, and any pair of numbers is in the order of the terminations.", "The slab is bare and stoichiometric. A learned potential (PET-OMat) chose its cut and starting positions, from which r²SCAN relaxed it, with its middle held. A reconstruction may have been missed, and no other thickness was tried."], "values": {"mean_surface_energy_J_per_m2": 1.99, "work_function_eV": [4.21, 3.12], "mean_tensile_surface_stress_averaged_over_directions_N_per_m": 0.7, "outer_atoms_move_out_from_slab_middle_A": [{"Sc": -0.08}, {"Sc": -0.02}]}, "structure": {"cell": {"a": 11.653, "b": 3.965, "c": 11.911}, "sites": [["Sc", "4c", 0.0187, 0.25, 0.1862], ["Sc", "4c", 0.2466, 0.25, 0.3497], ["Sc", "4c", 0.305, 0.25, 0.0799], ["Ni", "4c", 0.4111, 0.25, 0.5274], ["Ni", "4c", 0.4522, 0.25, 0.8654], ["Si", "4c", 0.0568, 0.25, 0.4668], ["Si", "4c", 0.1083, 0.25, 0.9371], ["Si", "4c", 0.1236, 0.25, 0.7343], ["Si", "4c", 0.3275, 0.25, 0.702]], "relaxed_in": "r²SCAN", "starting_structure": "a calculated one from the Materials Project", "slab": {"atoms": 36, "thickness_A": 11.9, "surface_cell": {"a": 3.97, "b": 11.65, "gamma": 90.0}}}, "ground_state": {"method": "r²SCAN", "program": "dft", "energy_above_hull_meV_per_atom": 0, "magnetic_order": "none"}, "notes_on_the_results": {"notes": ["The cut breaks 23.8 Sc–Si (2.79 to 3.15 Å), 10.8 Sc–Ni (2.84 to 2.93 Å), 10.8 Sc–Sc (3.20 to 3.57 Å), 6.5 Ni–Si (2.30 to 2.43 Å) and 2.2 Si–Si (2.42 Å) bonds per nm², for the two new faces together.", "Another cut of this face gives 1.88 J/m², as the mean of its two sides."]}, "run_times": {"this_property": ["The learned potential PET-OMat, first guess at the structure, which DFT may not use (36 atoms): 9 s on 4 vCPUs (AMD EPYC).", "The learned potential PET-OMat, screening and relaxations of candidate slabs, 4 runs: from 65 s (at most 112 atoms, 1 face) to 3.5 min (at most 112 atoms, 11 faces) on 16 vCPUs (Intel Xeon), summing to 8.0 min.", "r²SCAN relaxation in a fixed cell, 4 runs (cell with vacuum, 5 steps): from 36 s (36 atoms, 40 k-points) to 3.2 min (72 atoms, 30 k-points) on 16 vCPUs, summing to 6.9 min.", "r²SCAN single point, 7 runs: from 28 s (36 atoms, 420 k-points) to 3.3 min (72 atoms, 56 k-points, cell with vacuum) on 16 vCPUs, summing to 11 min.", "Together these used 6.9 vCPU-hours.", "These runs were for 4 cuts of its faces together."]}}